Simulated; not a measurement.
{"formula": "AgPtTeO6", "space_group": "C2/c", "property": "lattice thermal conductivity", "of": {"temperature_K": 600}, "method": {"name": "the phonons' Boltzmann equation with three-phonon, four-phonon and isotope scattering but none by spins, and wave-like tunnelling between branches, on forces from r²SCAN", "program": "The DFT code, phono3py 4.13 and FourPhonon 1.3, with our own scripts for the force constants", "known_error": "In our test of r²SCAN near 300 K on 44 crystals that are bonded in three dimensions, it lay typically 13% above single crystals' measured values and 50% above polycrystals', and one in ten was off by a factor of 2. None of those was a metal or a magnet, or held hydrogen."}, "notes": ["The crystal is taken as perfectly ordered, and any mixing of its elements on one kind of site, as in a solid solution, would usually lower the conductivity, and greatly if their masses differ widely.", "The conductivity is a mean over directions, for the perfect lattice as it is at 0 K, whether or not that survives to this temperature.", "The force constants were fitted to the forces in 78 randomly displaced supercells, without the long-range forces of Born charges, for which the crystal's gap in r²SCAN is too narrow.", "The forces are those of the antiferromagnetic state that was calculated, at 0 K. Heat that the spins carry is left out, and so is their scattering of phonons. That scattering would lower the lattice's part, above all where the spins are disordered. In our test at 300 K, MnF₂, MnO and MnTe, and NiO and Fe₂O₃ with a U, came out at 0.7 to 1.4 times their measured conductivities, but Cr₂O₃ at 3.4 times.", "The strongest bonds set the cubic forces' share, which says little of a loosely held atom.", "The carriers' medians are weighted by the heat that each mode carries, and that of the free path needn't be the product of the other two. These medians follow whichever modes still carry the heat, so more scattering can raise them.", "The carriers' speed along a direction is only its part that way, and the figures that name no direction are of the mean.", "Branches are counted from the lowest at each wavevector.", "The phonons' mesh has 350 wavevectors, and a listed mode's share of the heat is that of all its equivalent wavevectors together. The modes nearest Γ also stand for the longer waves that the mesh misses, so their shares, and those of the lowest frequencies, depend on the mesh.", "Tunnelling between branches is in the conductivity, and is left out of the shares of the heat and of the medians.", "The heat capacity and the diffusivity too are the vibrations' alone.", "Wavevectors q are in the reciprocal axes of the conventional cell.", "The values leave out spin–orbit coupling.", "The remaining notes are on the crystal's structure and ground state.", "r²SCAN can choose the wrong magnetic order, or give one to a crystal that really has none."], "caution": "The crystal's structure or ground state is in some doubt; see the notes after the results.", "structure": {"cell": {"a": 5.298, "b": 8.891, "c": 9.653, "beta": 95.99}, "sites": [["Ag", "4a", 0, 0, 0], ["Pt", "4e", 0, 0.3301, 0.25], ["Te", "4e", 0, 0.6638, 0.25], ["O", "8f", 0.118, 0.4991, 0.6407], ["O", "8f", 0.1608, 0.1855, 0.6392], ["O", "8f", 0.1728, 0.1797, 0.1353]], "relaxed_in": "r²SCAN", "starting_structure": "a calculated one from the Alexandria database"}, "values": {"conductivity_W_per_m_K": 4.3, "conductivity_by_axis_W_per_m_K": {"a": 5.8, "b": 5.3, "c": 1.7}, "isotopically_pure_conductivity_W_per_m_K": 4.3, "conductivity_in_100_nm_grains_W_per_m_K": 3.4, "conductivity_by_axis_within_one_100_nm_grain_W_per_m_K": {"a": 4.6, "b": 4.2, "c": 1.4}, "frequency_below_which_heat_is_carried_in_100_nm_grains_cm-1": {"50%": 69, "90%": 170}, "percent_of_heat_by_the_lowest_three_branches_in_100_nm_grains": 49, "lattice_thermal_diffusivity_mm2_per_s": 1.4, "isochoric_heat_capacity_MJ_per_m3_K": 3.04, "heat_carriers": {"median_free_path_nm": 17, "median_speed_km_per_s": 2.4, "median_lifetime_ps": 7.0, "percent_of_heat_capacity_that_carries_half_the_heat": 1.7}, "heat_carriers_along_the_best_direction": {"median_speed_km_per_s": 2.0, "median_lifetime_ps": 6.8, "percent_of_heat_capacity_that_carries_half_the_heat": 1.1}, "heat_carriers_along_the_worst_direction": {"median_speed_km_per_s": 1.2, "median_lifetime_ps": 8.5, "percent_of_heat_capacity_that_carries_half_the_heat": 0.61}, "frequency_below_which_heat_is_carried_cm-1": {"50%": 66, "90%": 163}, "percent_of_heat_by_frequency_cm-1": {"0 to 25": 5, "25 to 50": 25, "50 to 75": 35, "75 to 100": 12, "100 to 125": 7, "125 to 150": 4, "150 to 175": 5, "175 to 200": 1, "200 to 225": 2, "over 225": 4}, "percent_of_heat_by_branch": {"1": 16, "2": 24, "3": 15, "4": 13, "5": 6, "6": 3, "7 to 54": 23}, "modes_that_carry_the_most_heat": [{"branch": 3, "at": "q = (0, 1/5, 0)", "equivalent_wavevectors": 2, "frequency_cm-1": 45, "speed_km_per_s": 5.9, "lifetime_ps": 21, "percent_of_heat": 3.5}, {"branch": 4, "at": "q = (1/7, 1/5, 0)", "equivalent_wavevectors": 4, "frequency_cm-1": 66, "speed_km_per_s": 5.2, "lifetime_ps": 11, "percent_of_heat": 2.8}, {"branch": 2, "at": "q = (1/7, 1/5, 0)", "equivalent_wavevectors": 4, "frequency_cm-1": 35, "speed_km_per_s": 2.9, "lifetime_ps": 30, "percent_of_heat": 2.2}, {"branch": 2, "at": "q = (1/7, 0, 0)", "equivalent_wavevectors": 2, "frequency_cm-1": 25, "speed_km_per_s": 2.8, "lifetime_ps": 46, "percent_of_heat": 2.2}, {"branch": 2, "at": "q = (0, 1/5, 0)", "equivalent_wavevectors": 2, "frequency_cm-1": 21, "speed_km_per_s": 2.7, "lifetime_ps": 61, "percent_of_heat": 2.1}, {"branch": 4, "at": "q = (1/7, 1/5, −1/5)", "equivalent_wavevectors": 4, "frequency_cm-1": 66, "speed_km_per_s": 4.5, "lifetime_ps": 11, "percent_of_heat": 1.8}, {"branch": 3, "at": "q = (0, 0, 1/5)", "equivalent_wavevectors": 2, "frequency_cm-1": 26, "speed_km_per_s": 3.8, "lifetime_ps": 24, "percent_of_heat": 1.4}, {"branch": 5, "at": "q = (1/7, 1/5, −2/5)", "equivalent_wavevectors": 4, "frequency_cm-1": 69, "speed_km_per_s": 4.4, "lifetime_ps": 10, "percent_of_heat": 1.3}], "heat_capacity_weighted_anharmonic_linewidth_percent_of_frequency": 2.2, "cubic_forces_at_classical_thermal_displacements_percent_of_harmonic": 20, "four_phonon_percent_of_heat_carrying_phonons_scattering": 14, "tunnelling_percent_of_conductivity": 8}, "ground_state": {"method": "r²SCAN", "program": "dft", "energy_above_hull_meV_per_atom": 0, "magnetic_order": "antiferromagnetic"}, "notes_on_the_results": {"notes": ["The conductivity would be 18% higher without four-phonon scattering, and 2% lower in the relaxation-time approximation.", "Our own correction for the longest sound waves, which phono3py's mesh samples poorly, gives 10% of the conductivity.", "The grains' walls are taken to scatter every phonon. The conductivity in grains includes 0.33 W/(m K) of tunnelling, which was calculated again with the walls' scattering added to the modes' widths. The values by axis within one grain include tunnelling.", "Tunnelling isn't calculated again for the mean values without four-phonon scattering and with one isotope of each element, but is held at 0.33 W/(m K).", "By the fitted force constants, the lowest optical mode at Γ is 47 cm⁻¹, moving the atoms mostly along a, with 48% of its kinetic energy on Pt, 30% on Te and 22% on O; and the lowest mode of the waves that double the cell, at q = (0, 0, 1/2), is 25 cm⁻¹, with 40% of its kinetic energy on Pt, 27% on Te, 19% on O and 14% on Ag. Under 40 cm⁻¹ the fit can be off by tens of cm⁻¹, and can hide a weak instability. A mode can be low because its atoms are heavy, so these shares needn't show which atom is held most loosely.", "A separate calculation of its harmonic spectrum, by frozen waves, found no imaginary mode at its own wavevectors.", "The remaining notes are on the crystal's structure and ground state.", "The crystal's relaxation began in space group P-31c with 18 atoms in the primitive cell, and didn't keep that symmetry.", "Without a U, the gap in r²SCAN of a compound with moments on an open d shell can be several times too narrow."]}, "run_times": {"this_property": ["Drawing of randomly displaced supercells: 2 s on 4 vCPUs (AMD EPYC).", "r²SCAN single point, 82 runs (spin-polarised): from 33 s (54 atoms, 30 k-points) to 4.7 min (90 atoms, 48 k-points) on 16 vCPUs (AMD EPYC), summing to 2.1 h.", "phono3py and FourPhonon, phonon Boltzmann transport with three-phonon scattering and randomly sampled four-phonon processes, after a fit of force constants to given forces (18 atoms, 350 three-phonon q-points): 5.6 min on 16 vCPUs (AMD EPYC).", "Together these used 36 vCPU-hours."]}}